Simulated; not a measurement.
{"material": "amorphous Si₄₂B₂₉Ge₁₈Al₁₁ oxide", "family": "silicate glasses and oxynitrides", "design": {"base": "Si", "second": "B", "second_percent": 29, "third": "Ge", "third_percent": 18, "fourth": "Al", "fourth_percent": 11, "nitrogen": 0}, "nominal_atomic_percent": {"Al": 3.93, "B": 10.36, "Ge": 6.43, "O": 64.29, "Si": 15.0}, "method": "One cell of this glass, which learned potentials quenched from the melt and DFT then relaxed. One cell's values scatter about the glass's. Springs kept the hot anions from pairing. So fast a quench leaves more disorder than a real glass has, and the composition may really crystallise or unmix. VASP then calculated the cells in r²SCAN+rVV10 at one k-point, without spin. A cell counts as relaxed if no force is over 0.15 eV/Å. A learned potential proposes how the ions follow a strain or a field, and directions in which it slides are pinned. That can leave one cell's modulus a fifth too high. The moduli are Voigt's averages, an upper bound. Neighbours are counted within 1.32 times the cation's usual distance to its three nearest anions, and their means are over the cations. The mean bond length averages each kind of bond's median. The formation energy is from the elements' crystals and molecules, whose runs had their own cutoff and k-meshes, with no correction. The electrons' responses are plain r²SCAN's. The spectrum is of independent electrons on a finer mesh, with the empty bands raised by HSE06's shift. Tauc's line is fitted where α is 30,000 to 100,000 per cm, and no gap is given where it ends well below the cells' lowest transitions. The index is at 633 nm, from ε∞ in a finite field, with that spectrum's dispersion.", "check_against_measurements": {"summary": "Against measurements on dense films and bulk glasses of oxides and oxynitrides, this method's mean error, and its root-mean-square error in a change, were: density 1% low and 5% (45 cases); Young's modulus 18% low and 21% (29 cases); index 1% high and 3% (34 cases); dielectric constant κ 3% low and 37% (76 cases); Tauc gap 13% low and 23% (31 cases, and 1 with no value). Over amorphous materials of all sorts, they were 1% high and 2% for 50 bond lengths, and 1% high and 13% for 53 coordination numbers. No formation energy or thermal conductivity was compared.", "properties": {"density": {"bar": "met", "least_change_taken_as_resolved": "12%"}, "Young's modulus": {"bar": "missed, with an error in a change of 21% (23% among films), against a bar of 11% and 64% for predicting no change", "least_change_taken_as_resolved": "26%"}, "refractive index": {"bar": "missed, with an error in a change of 4.1% among films, against a bar of 3.5% and 19% for predicting no change", "least_change_taken_as_resolved": "7%"}, "dielectric constant κ": {"bar": "missed, with an error in a change of 37% (45% among films), against a bar of 15% and 90% for predicting no change", "least_change_taken_as_resolved": "57%"}, "Tauc gap": {"bar": "missed, with an error in a change of 23%, against a bar of 9% and 39% for predicting no change", "least_change_taken_as_resolved": "26%"}, "mean bond length": {"bar": "missed, with an error in a change of 2.7% among films, against a bar of 2% and 22% for predicting no change", "least_change_taken_as_resolved": "4%"}, "mean coordination number": {"bar": "missed, with an error in a change of 13% (15% among films), against a bar of 10% and 69% for predicting no change", "least_change_taken_as_resolved": "17%"}}}, "atoms_in_the_cell": {"Al": 4, "B": 10, "Ge": 6, "O": 63, "Si": 15}, "density_g_per_cm3": 2.503, "youngs_modulus_gpa": 51.919, "mean_coordination": 3.714, "mean_bond_length_angstrom": 1.599, "formation_energy_ev_per_atom": -2.652, "static_dielectric_constant": 4.426, "refractive_index": 1.513, "tauc_gap_ev": 6.55, "bulk_modulus_gpa": 36.483, "shear_modulus_gpa": 20.557, "electronic_dielectric_constant": 2.262, "hse06_gap_between_levels_at_gamma_ev": 6.092, "failures": [], "structure_from_the_learned_potential": {"cubic_cell_side_angstrom": 11.145, "positions_angstrom": {"Al": [[8.195, 10.116, 8.662], [8.66, 7.202, 7.853], [7.866, 8.447, 5.704], [8.81, 1.66, 9.859]], "B": [[1.597, 4.766, 2.763], [10.172, 8.41, 1.476], [7.251, 1.533, 7.565], [2.145, 1.128, 5.398], [0.757, 7.6, 11.079], [6.465, 8.58, 10.278], [3.041, 9.98, 0.643], [0.526, 5.805, 4.708], [1.692, 8.971, 4.61], [6.383, 6.212, 6.435]], "Ge": [[1.664, 1.139, 0.329], [4.961, 6.061, 4.209], [0.3, 10.114, 9.491], [3.843, 8.809, 9.296], [5.777, 3.983, 8.423], [3.537, 3.425, 4.039]], "O": [[2.615, 11.124, 1.257], [6.964, 2.821, 7.866], [1.569, 5.6, 3.835], [9.493, 3.332, 1.455], [1.516, 9.109, 5.953], [0.663, 8.6, 3.823], [10.215, 2.074, 8.938], [3.915, 4.873, 4.947], [5.021, 2.711, 3.497], [7.688, 6.691, 6.41], [7.476, 2.912, 4.4], [2.69, 2.33, 5.056], [5.56, 9.107, 9.436], [5.1, 9.883, 2.879], [10.322, 7.033, 7.59], [8.077, 6.466, 9.255], [7.872, 5.321, 0.529], [0.518, 4.611, 1.952], [2.763, 2.076, 10.494], [8.662, 0.506, 0.008], [0.689, 2.012, 1.457], [9.856, 10.064, 8.906], [1.457, 6.455, 10.897], [5.566, 6.932, 5.593], [0.861, 0.818, 4.999], [10.855, 2.889, 3.726], [1.61, 2.761, 8.236], [7.413, 9.97, 1.778], [2.839, 0.257, 6.185], [1.63, 6.345, 8.214], [7.208, 1.015, 6.315], [4.391, 7.226, 3.063], [7.734, 0.709, 8.597], [4.306, 3.03, 8.469], [3.671, 7.119, 9.605], [9.731, 9.356, 0.608], [0.438, 0.233, 10.657], [10.834, 4.531, 8.209], [10.805, 2.632, 6.41], [9.553, 8.239, 2.667], [3.305, 8.854, 1.368], [7.599, 9.451, 10.316], [7.897, 8.869, 7.479], [3.523, 9.304, 7.675], [5.905, 5.188, 7.16], [9.356, 1.071, 4.841], [6.941, 3.214, 1.802], [5.977, 4.93, 9.871], [6.998, 0.433, 3.764], [6.255, 5.115, 3.492], [6.408, 7.408, 10.94], [7.98, 3.024, 10.479], [0.093, 7.663, 1.118], [1.281, 10.584, 8.139], [0.821, 8.548, 10.091], [9.512, 8.596, 5.268], [10.504, 6.366, 4.294], [3.16, 9.978, 10.417], [0.741, 5.476, 5.999], [2.674, 3.924, 2.595], [2.925, 9.184, 4.07], [6.992, 9.041, 4.379], [2.812, 4.605, 9.813]], "Si": [[10.76, 1.873, 4.987], [6.426, 3.502, 3.292], [0.259, 5.875, 7.496], [2.279, 10.094, 6.988], [10.326, 7.964, 4.068], [8.367, 10.198, 0.519], [2.847, 3.102, 9.234], [2.378, 6.13, 9.614], [8.08, 3.713, 0.765], [7.765, 1.371, 4.815], [6.661, 10.09, 3.228], [3.927, 8.776, 2.877], [11.136, 2.952, 7.975], [10.937, 3.174, 2.114], [7.103, 5.993, 10.421]]}}, "structure_relaxed_by_dft": {"cubic_cell_side_angstrom": 11.135, "positions_angstrom": {"Al": [[8.184, 10.103, 8.643], [8.652, 7.203, 7.844], [7.826, 8.424, 5.692], [8.802, 1.659, 9.851]], "B": [[1.6, 4.767, 2.745], [10.165, 8.397, 1.477], [7.259, 1.54, 7.553], [2.151, 1.138, 5.394], [0.79, 7.597, 11.088], [6.461, 8.574, 10.265], [3.036, 9.966, 0.635], [0.523, 5.8, 4.699], [1.682, 8.956, 4.607], [6.371, 6.2, 6.446]], "Ge": [[1.652, 1.132, 0.331], [4.947, 6.076, 4.224], [0.297, 10.094, 9.482], [3.845, 8.8, 9.282], [5.779, 3.974, 8.43], [3.53, 3.44, 4.053]], "O": [[2.593, 11.102, 1.258], [6.972, 2.826, 7.856], [1.567, 5.595, 3.825], [9.474, 3.327, 1.463], [1.516, 9.097, 5.954], [0.641, 8.579, 3.834], [10.203, 2.073, 8.929], [3.893, 4.891, 4.962], [5.016, 2.718, 3.52], [7.683, 6.669, 6.411], [7.48, 2.914, 4.389], [2.684, 2.356, 5.083], [5.569, 9.079, 9.395], [5.081, 9.882, 2.855], [10.316, 7.032, 7.6], [8.038, 6.482, 9.241], [7.875, 5.327, 0.532], [0.523, 4.61, 1.928], [2.761, 2.057, 10.486], [8.664, 0.508, 0.009], [0.675, 2.003, 1.459], [9.843, 10.012, 8.894], [1.492, 6.451, 10.904], [5.556, 6.944, 5.612], [0.871, 0.822, 4.973], [10.862, 2.909, 3.725], [1.612, 2.748, 8.226], [7.406, 9.956, 1.769], [2.84, 0.263, 6.184], [1.633, 6.344, 8.221], [7.219, 1.021, 6.301], [4.39, 7.226, 3.058], [7.743, 0.709, 8.585], [4.317, 3.002, 8.474], [3.693, 7.104, 9.591], [9.72, 9.334, 0.597], [0.421, 0.233, 10.645], [10.829, 4.525, 8.195], [10.798, 2.624, 6.399], [9.529, 8.223, 2.66], [3.295, 8.831, 1.351], [7.59, 9.453, 10.3], [7.873, 8.863, 7.46], [3.523, 9.29, 7.658], [5.883, 5.174, 7.159], [9.355, 1.071, 4.807], [6.916, 3.231, 1.799], [5.965, 4.931, 9.878], [6.99, 0.43, 3.752], [6.247, 5.122, 3.521], [6.406, 7.417, 10.958], [7.965, 3.021, 10.47], [0.113, 7.661, 1.132], [1.283, 10.579, 8.135], [0.858, 8.544, 10.091], [9.477, 8.571, 5.266], [10.479, 6.344, 4.284], [3.18, 9.983, 10.398], [0.745, 5.491, 5.994], [2.679, 3.917, 2.591], [2.908, 9.177, 4.052], [6.968, 9.021, 4.357], [2.819, 4.587, 9.797]], "Si": [[10.757, 1.873, 4.972], [6.419, 3.511, 3.299], [0.267, 5.876, 7.494], [2.279, 10.087, 6.981], [10.295, 7.943, 4.065], [8.361, 10.186, 0.513], [2.852, 3.081, 9.225], [2.399, 6.117, 9.611], [8.067, 3.716, 0.766], [7.763, 1.369, 4.797], [6.644, 10.079, 3.212], [3.913, 8.77, 2.864], [11.131, 2.946, 7.963], [10.923, 3.178, 2.111], [7.087, 6.002, 10.426]]}}, "run_times": ["melt and quench on the learned potential PET-MAD-S 1.6 (with VASP's single points, to correct its pressure), 6 runs (98 to 101 atoms): 7,236 to 15,382 s each on 4 vCPUs (AMD EPYC).", "r²SCAN+rVV10 relaxation in VASP, 6 runs (98 to 101 atoms): 413 to 1,381 s each on 16 vCPUs (AMD EPYC, Intel Xeon).", "r²SCAN response to a field in VASP, 4 runs (98 to 101 atoms): 1,311 to 2,363 s each on 16 vCPUs (AMD EPYC, Intel Xeon).", "r²SCAN response to a field in VASP (again, by damped steps, as the Born charges had missed their sum rule), 2 runs (98 to 101 atoms): 1,867 to 2,496 s each on 16 vCPUs (AMD EPYC).", "r²SCAN+rVV10 force constants in VASP, 4 runs (98 to 101 atoms): 984 to 1,288 s each on 16 vCPUs (AMD EPYC, Intel Xeon).", "r²SCAN+rVV10 elastic constants in VASP, 5 runs (98 to 101 atoms): 1,724 to 2,266 s each on 16 vCPUs (AMD EPYC, Intel Xeon).", "HSE06 levels in VASP, 4 runs (98 to 101 atoms): 185 to 230 s each on 16 vCPUs (AMD EPYC, Intel Xeon).", "r²SCAN optical spectrum in VASP, 4 runs (98 to 101 atoms): 354 to 863 s each on 16 vCPUs (AMD EPYC, Intel Xeon).", "r²SCAN+rVV10 elastic constants in VASP, with no result: 2,443 s on 16 vCPUs (Intel Xeon)."]}